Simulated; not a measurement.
{"formula": "ZnInGaO4", "space_group": "R3m", "property": "point defect", "of": {"defect": "Sb on Zn's site"}, "method": {"name": "r²SCAN supercell at one k-point, searched from several starting structures in PBEsol, corrected for its size, and set against HSE06's band edges, with the energies of the states that are stable or nearly so from a larger supercell of 175 atoms", "program": "VASP 6.6.1, with our DFT code for the band edges and the permittivity, and pydefect 0.10.1 for the correction", "known_error": "This sort of defect wasn't checked systematically, but donors' levels deeper than 0.1 eV were 0.4 eV from measured ones on average, and anion vacancies' 0.6 eV; formation energies were 0.5 eV off for Schottky and Frenkel pairs, nearly all in halides, and a like calculation of neutral oxygen vacancies was 0.8 eV off; those tests had no larger supercell."}, "notes": ["Charges from +3 to +1 were calculated, in a supercell of 63 atoms whose images lie 9.9 Å apart. There, at one mean-value k-point, away from Γ, VASP relaxed twelve defect structures with PBEsol, and then, with r²SCAN, the best at each charge that the defect held. A relaxation stops, often at its first step in the second functional, once it is predicted to gain under 4 meV more in the first or 8 meV in the second, and that gain is counted. One that runs out of steps may have up to 50 meV left. The size correction (after Kumagai and Oba) uses a static permittivity of 9.4 to 13.0 by axis.", "The remaining notes are on the crystal's structure and ground state.", "The gap of an oxide of Zn, Cd, In or tetravalent Sn in r²SCAN is often half the real one."], "caution": "Some of these results are doubtful; see the notes after them.", "structure": {"cell": {"a": 3.311, "c": 25.764}, "sites": [["Zn", "3a", 0, 0, 0], ["In", "3a", 0, 0, 0.2157], ["Ga", "3a", 0, 0, 0.4316], ["O", "3a", 0, 0, 0.0977], ["O", "3a", 0, 0, 0.3553], ["O", "3a", 0, 0, 0.5074], ["O", "3a", 0, 0, 0.9235]], "relaxed_in": "r²SCAN", "starting_structure": "a calculated one from the Materials Project"}, "values": {"host_band_gap_eV": 3.01, "stable_charges": [3, 1], "further_charges_may_be_stable": true, "transition_levels": [{"charges": "+3/+1", "above_valence_band_eV": 2.21, "below_conduction_band_eV": 0.8}], "formation_energy_with_fermi_level_at_valence_band_top_eV": {"+3": -5.56, "+2": -3.34, "+1": -1.14}, "formation_energy_with_fermi_level_in_mid_gap_eV": -1.05, "growth_for_these_energies": {"favours_the_defect": "most", "chemical_potentials_from_elements_at_0_K_eV": {"Sb": 0.0, "Zn": -0.91}, "in_equilibrium_with": ["the phases into which the crystal would decompose, in its place", "elemental Sb", "solid ZnO from the Materials Project", "solid ZnSb₂O₄ from the Materials Project"]}, "capture_of_a_carrier": {"charge_before": 1, "captures": "hole", "zero_phonon_line_eV": 2.2, "relaxation_energy_eV": 0.78, "mean_phonon_energy_meV": 58, "huang_rhys_factor": 13.4, "classical_barrier_to_nonradiative_capture_eV": 0.65, "emission_peak_if_radiative_eV": 1.42, "emission_width_at_300_K_eV": 0.56}}, "ground_state": {"method": "r²SCAN", "program": "our DFT code", "energy_above_hull_meV_per_atom": 22, "magnetic_order": "none"}, "notes_on_the_results": {"notes": ["Aligned by the mean electrostatic potential, HSE06's valence-band top lies 0.96 eV below r²SCAN's, and its conduction-band bottom 0.29 eV above r²SCAN's, whose gap is 1.76 eV with the supercell's settings. Unless it is said below, a deep level stays put while those edges move, so its depth changes by that edge's shift.", "With r²SCAN, VASP also relaxed the states that are stable or nearly so in a larger supercell, of 175 atoms whose images lie 12.8 Å apart, and corrected them likewise. That changed their energies by −0.17 eV at +3, −0.06 eV at +2 and −0.03 eV at +1. The results include those changes, while the structures, the relaxation that follows a capture and any other state's energy are the first cell's. Counting from the valence-band top, the first cell alone gave (+3/+2) at 2.11 eV; (+2/+1) at 2.17 eV; (+1/0) shallow, about 0.029 eV from the conduction-band bottom by a hydrogen-like model. Not all of that is settled. A still larger cell might move the formation energy by up to as much again, either way.", "The level (+3/+1) takes more than one electron at once, but there the charge +2 lies 0.01 eV higher, so near that a negative U isn't shown.", "At a charge of +3, it has 5 O at 1.90 to 2.17 Å, where Zn had 4 O at 1.99 Å. At a charge of +1, it has 5 O at 2.10 to 2.36 Å, where Zn had 5 O at 1.97 to 2.52 Å.", "These energies put the crystal 22 meV per atom above its competing phases of other formulas, which is within the functional's error, so it is taken as level with them, which narrows the chemical potentials' range or fixes them.", "At a charge of +1 the defect can capture a hole from the valence-band top, which frees 2.20 eV. The atoms then move, by 1.8 amu^½ Å in mass-weighted distance, and give 0.78 eV to phonons, so the emission peaks at 1.42 eV. Of that relaxation, 0.30 eV is the correction for the cell's size, mostly for the ions' polarisation beyond it. The motion and its forces are only those within the cell. By the forces that set off that motion, the phonons' mean energy is 58 meV, and so the Huang–Rhys factor is 13. That makes the band 0.50 eV wide at half its height in the cold, and 0.56 eV at 300 K. The two states' parabolas cross 0.65 eV up, which is the classical barrier to capture without light. Any error in HSE06's gap passes into these energies. This capture is at the level (+2/+1), 2.20 eV above the valence-band top and 0.81 eV below the conduction-band bottom. That isn't among the levels above, since the state at a charge of +2 misses being stable by 0.01 eV where it comes nearest. In that state, with one unpaired electron and 71% of the atoms' spin on one Sb and four O, it has 5 O at 2.00 to 2.27 Å, where Zn had 4 O at 1.99 Å. Stiff modes rule the phonons' mean energy, so the Huang–Rhys factor is a lower bound. The hole is taken from its band's edge, though by this method it first traps itself in this crystal, by perhaps 0.25 eV, which would lower the zero-phonon line by as much. In our tests in GaN, this method's emission peaks were 0.15 to 0.9 eV too low.", "No run was made at a negative charge, since the search stops where PBEsol shows no level of the defect's own for more electrons, so such a state isn't ruled out. No search was made for a distortion that traps its electron on the host's atoms, and one so light is taken to stay free.", "No charge more negative than +1 was calculated. The defect may rearrange again to take more carriers, so which of those are stable isn't known.", "These numbers aren't settled, and are only for information. With the Fermi level at the valence-band top, the formation energy came out at 1.84 eV at a charge of 0. Counted from the valence-band top, the runs put the level (+1/0) at 2.98 eV.", "O₂ is taken as no richer than at 1000 K and 1 bar, and all else is at 0 K. With the Fermi level less than 1.85 eV above the valence-band top its energy is below zero, so it would form until it had pushed the Fermi level back.", "The size correction reaches 2.7 eV in the first supercell, so the energy at a charge of +3 is less sure. Only the nearest neighbours are listed, so longer bonds may be left out. HSE06 often makes so wide a gap too narrow, by a few tenths of an eV or, in the widest, by over 2 eV, so levels may lie further from one edge or both than is given, and one just inside the true gap may be missed. The edges' error also passes into the formation energies of charged states, and of those with a shallow or localised carrier.", "This defect has no settled list of stable charges in HSE06, so the functionals aren't compared on those, or on whether it has donor or acceptor levels. The one level that can be compared is (+3/+1): r²SCAN and HSE06 put it 73% and 76% of the way up their gaps, and differ by 3% of the gap. Levels that aren't settled in HSE06 are left out of this comparison, and the functionals may differ more on those. These results aren't independent: the hybrid starts from r²SCAN's structures and spins and tries no other charge, and r²SCAN takes HSE06's band edges. The defect wasn't calculated in DD-RSH-CAM.", "Across a series of dopants on Zn's site in this crystal, r²SCAN, HSE06 and DD-RSH-CAM mostly agree on the trend of the levels that all three give as values. Among 15 dopants, 74 pairs of those levels have the same charges and lie at least 5% of the gap apart in some functional, and all three put 62 of these pairs in the same order. That leaves out any level that one of them doesn't settle, on which they may agree less. On whether a dopant can turn positive, negative, both or neither anywhere in the gap, they agree for 13 of the 15 whose stable charges all three give."]}, "run_times": {"this_property": ["Our DFT code, r²SCAN single point (7 atoms, 121 k-points): 4 s on 4 vCPUs (AMD EPYC).", "Our DFT code, HSE06 single point with band energies (7 atoms, 121 k-points, bands at 3 k-points): 31 s on 16 vCPUs (AMD EPYC).", "Our DFT code, r²SCAN single point with band energies (7 atoms, 432 k-points, bands at 4 k-points): 5 s on 4 vCPUs (AMD EPYC).", "Our DFT code, r²SCAN DFPT Γ-point phonons, permittivity and Born charges with their ground state (7 atoms, 256 k-points, further k-points of its own for the field's response): 15 s on 16 vCPUs (AMD EPYC).", "pydefect, finite-size charge corrections, 20 runs: 2 to 4 s each on 4 vCPUs (AMD EPYC), summing to 52 s.", "Its runs, timed or not, include those on the perfect crystal, and any on an element, but not those behind its hull of competing phases."]}}